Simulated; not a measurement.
{"formula": "Sc3Ti4", "space_group": "P6_3/m", "property": "altermagnetism and spin splitting", "method": {"name": "r²SCAN", "program": "dft", "known_error": "Its classing of a given order agreed with a second analysis for all 137 antiferromagnets in our tests, so it is as sure as the calculated order and structure."}, "notes": ["The remaining notes are on the crystal's structure and ground state.", "r²SCAN can give a metal moments that are too large, or that the real one lacks, and can choose the wrong order."], "caution": "The crystal's structure or ground state is in some doubt; see the notes after the results.", "values": {"is_altermagnet": false, "largest_spin_moment_within_a_sphere_μB": 1.18}, "structure": {"cell": {"a": 8.235, "c": 4.859}, "sites": [["Sc", "6h", 0.4603, 0.0907, 0.25], ["Ti", "2c", "1/3", "2/3", 0.25], ["Ti", "6h", 0.0458, 0.8232, 0.25]], "relaxed_in": "r²SCAN", "starting_structure": "a calculated one from the Open Quantum Materials Database"}, "ground_state": {"method": "r²SCAN", "program": "dft", "energy_above_hull_meV_per_atom": 84, "magnetic_order": "antiferromagnetic"}, "notes_on_the_results": {"notes": ["In the calculated order, spins are opposed in all of the Ti2–Ti2 pairs at 2.90 Å and in none at 2.95 Å. An element's sites are numbered as they come in the structure. The real crystal's pattern can be another.", "It isn't an altermagnet, since a translation takes one spin's atoms to the other's, which makes the two spins' bands the same at every k-point. None of the orders that were searched is one.", "The remaining notes are on the crystal's structure and ground state.", "In its magnetic order, a distortion strains the crystal by up to 0.5% and shifts atoms by up to 0.02 Å, which is averaged out in the structure that is given."]}}